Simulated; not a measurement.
{"formula": "Cs2CdCr4O14·2H2O", "space_group": "P-1", "property": "elastic stiffness", "method": {"name": "r²SCAN, from the stresses under strains of about 1% with the atoms relaxed, at 0 K", "program": "dft", "known_error": "In our tests of r²SCAN on semiconductors and insulators without moments, the bulk modulus was typically 6% from the measured one (167 crystals), and the shear modulus 4%, mostly too high (57)."}, "notes": ["The constants are the independent ones, in Voigt's notation, with x along a and y in the plane of a and b.", "The first three moduli are a polycrystal's, as Hill's means of Reuss's and Voigt's bounds, and they give the sound speeds and the Debye temperature. The hydrostatic bulk modulus is a single crystal's, in the limit of zero pressure. The minimum conductivity is Cahill's estimate of what vibrations alone would carry in the same solid fully disordered, at high temperature, and isn't the crystal's.", "An elastically stable crystal can still have unstable vibrations.", "The remaining notes are on the crystal's structure and ground state.", "In a chromate or an alkali metal's vanadate, the gap in r²SCAN can be too wide, as four were by 15 to 23% in our tests."], "values": {"bulk_modulus_GPa": 23.2, "shear_modulus_GPa": 8.6, "young_modulus_GPa": 23.0, "poisson_ratio": 0.34, "elastically_stable": true, "elastic_constants_GPa": {"C11": 30.1, "C12": 13.8, "C13": 18.7, "C22": 35.2, "C23": 20.8, "C33": 46.8, "C44": 8.7, "C55": 11.2, "C66": 6.8, "C14": 0.3, "C15": 1.7, "C16": -3.0, "C24": -0.2, "C25": 0.7, "C26": -0.5, "C34": 4.2, "C35": -2.0, "C36": 0.1, "C45": 0.8, "C46": -1.7, "C56": -0.3}, "density_g_per_cm3": 3.32, "hydrostatic_bulk_modulus_GPa": 22.1, "bulk_modulus_bounds_GPa": [22.1, 24.3], "shear_modulus_bounds_GPa": [7.9, 9.3], "universal_anisotropy_index": 0.93, "bulk_over_shear_modulus": 2.7, "young_moduli_along_x_y_z_GPa": [19.4, 24.1, 26.0], "linear_compressibilities_along_x_y_z_per_TPa": [24.5, 16.7, 3.92], "longitudinal_sound_speed_km_per_s": 3.23, "transverse_sound_speed_km_per_s": 1.61, "mean_sound_speed_km_per_s": 1.81, "debye_temperature_K": 215, "minimum_lattice_thermal_conductivity_W_per_m_K": 0.57}, "structure": {"cell": {"a": 7.542, "b": 7.968, "c": 8.042, "alpha": 90.99, "beta": 117.77, "gamma": 97.03}, "sites": [["Cs", "2i", 0.2647, 0.6679, 0.7422], ["Cd", "1a", 0, 0, 0], ["Cr", "2i", 0.262, 0.1724, 0.4944], ["Cr", "2i", 0.2894, 0.6496, 0.2436], ["O", "2i", 0.111, 0.5731, 0.2856], ["O", "2i", 0.1036, 0.1596, 0.2698], ["O", "2i", 0.1709, 0.267, 0.6101], ["O", "2i", 0.2257, 0.1879, 0.9572], ["O", "2i", 0.2344, 0.8151, 0.1246], ["O", "2i", 0.3026, 0.9897, 0.5651], ["O", "2i", 0.3356, 0.51, 0.1261], ["O", "2i", 0.5067, 0.7072, 0.4637], ["H", "2i", 0.1924, 0.2082, 0.8264], ["H", "2i", 0.2414, 0.3004, 0.0181]], "relaxed_in": "r²SCAN", "starting_structure": "a calculated one from the Materials Project"}, "ground_state": {"method": "r²SCAN", "program": "dft", "energy_above_hull_meV_per_atom": 0, "magnetic_order": "none"}, "run_times": {"this_property": ["r²SCAN relaxation in a fixed cell for the elastic constants, 13 runs (27 atoms, 48 k-points): from 22 s (4 steps) to 44 s (8 steps) on 16 vCPUs (AMD EPYC), summing to 6.8 min."]}}